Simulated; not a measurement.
{"formula": "LiCl", "space_group": "Fm-3m", "property": "an error bar on a formation energy", "method": {"name": "BEEF-vdW's ensemble, starting from the crystal as relaxed in r²SCAN", "program": "VASP 6.6.1", "settings": {"compare": "elements"}, "run_in": "BEEF-vdW", "as_run": ["Energies in BEEF-vdW, by VASP. Each spread is one standard deviation over its ensemble of functionals, with the structures and densities held.", "The crystal was relaxed again in BEEF-vdW, and its volume grew by 2.0%."], "by_quantity": ["formation energy: BEEF-vdW, with its ensemble's spread"], "in_general": "The crystal, its elements and competing phases are relaxed in BEEF-vdW, a trained functional with an ensemble of variants (Wellendorff et al., 2012). Of our 124 nonmagnetic compounds, 65% had a measured enthalpy within one spread. BEEF-vdW's formation enthalpies were 0.18 eV per atom too shallow for insulators, 0.12 for carbides, nitrides and borides, and about right for intermetallics. The spread misses errors that all variants share, as in NiO. VASP gives the energies, their parts, forces and stresses, and ASE makes the ensemble's members from the parts. Our own scripts step the structures to their minima, take differences between phases, and work out the members' spread and shares."}, "notes": ["Energies in BEEF-vdW, by VASP. Each spread is one standard deviation over its ensemble of functionals, with the structures and densities held.", "It wasn't set against any competing phase."], "structure": {"cell": {"a": 5.113}, "sites": [["Li", "4a", 0, 0, 0], ["Cl", "4b", 0.5, 0.5, 0.5]], "relaxed_in": "r²SCAN", "starting_structure": "a measured one from the Crystallography Open Database"}, "values": {"formation_energy_in_BEEF-vdW_in_eV_per_atom": -1.955, "spread_of_the_formation_energy_over_BEEF-vdW's_ensemble_in_eV_per_atom": 0.187}, "notes_on_the_results": {"notes": ["The crystal was relaxed again in BEEF-vdW, and its volume grew by 2.0%.", "Formation energy: −1.955 eV per atom, with a spread of 0.187, from bcc Li (space group Im-3m) and Cl₂ molecules."], "on_the_method": {"uncertainty_of_the_calculation": {"formation energy": "0.19 eV per atom"}}}, "run_times": {"this_calculation": ["VASP, BEEF-vdW single point, 2 runs (2 atoms): 6 s (5×5×5 k-mesh, light settings) and 10 s (8×8×8 k-mesh) on 16 vCPUs (AMD EPYC).", "The learned potential PET-OMat, finite-difference Hessian to precondition DFT's relaxation (2 atoms): 6 s on 4 vCPUs (AMD EPYC).", "VASP, BEEF-vdW relaxation (2 atoms, 5×5×5 k-mesh, 2 steps): 12 s on 16 vCPUs (AMD EPYC).", "VASP, BEEF-vdW single point with its error ensemble, 3 runs: from 11 s (1 atom, 18×18×18 k-mesh) to 2.6 min (2 atoms, 1 k-point) on 16 vCPUs, summing to 3.1 min.", "Together these used 57 vCPU-minutes."]}}